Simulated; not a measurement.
{"conductor": "Mo (bcc)", "boundary": "Σ11 (332)[1-10] symmetric tilt boundary", "disorientation_deg": 50.5, "guest": "W", "series": ["The resistance that guests add to the Σ11 (332)[1-10] symmetric tilt boundary of Mo (bcc)", "The resistance that W adds to conductors' grain boundaries"], "method": "Landauer transmission at zero bias between two semi-infinite perfect crystals, from plane-wave PAW DFT in our DFT code, in r²SCAN, PBEsol and LAK (the meta-GGA of Lebeda, Aschebrock and Kümmel), all on one structure. The junction's potential comes from a slab of 72 atoms, with about 15 Å or more of each crystal, k-points that span 38 Å or more, a Gaussian smearing of 0.1 eV and no search for lower electronic states. Each crystal's potential comes from a bulk run of its own. The plane waves fade out smoothly around 450 eV in r²SCAN, 330 eV in PBEsol and 570 eV in LAK. The conductance per area, G, is averaged over the electrons' energies at 300 K, with the atoms at rest, and is summed over 1,510 inequivalent k-points in r²SCAN, which the program refined. With G₁ and G₂ the perfect crystals' ballistic conductances, the specific resistance is 1/G − (1/G₁ + 1/G₂)/2, a formula that takes the arriving electrons' directions to be randomised. 1 fΩ m² is 10⁻¹⁵ Ω m². Those sizes and methods are of the cell with 4.3 guests per nm². The clean boundary has the same cutoffs, in its own repeat.", "structure_found_by": "The clean boundary is flat, ordered and at 0 K. 5,443 trials on interatomic potentials, ranked by the learned potential PET-MAD, proposed its forms. r²SCAN relaxed the best in a periodic bicrystal, whose boundaries are about 13 Å apart, and this is the lowest that ended soundly, or the simplest that ties with it. It was then set between two perfect crystals at r²SCAN's lattice, which were held at the offset of that bicrystal's grains, and r²SCAN relaxed the 19 Å between them again, in a slab with about 7 Å or more of each. At 1.07 guests per nm², a learned potential proposed the guest's sites, r²SCAN relaxed 6 of them, and the lowest sound one was taken. Each denser cell starts from that site in a smaller repeat, with no new search, so it needn't be the lowest form at its coverage, and whether it would form wasn't calculated. Every cell was relaxed as a bicrystal with guests at one of its two boundaries, whose grains could part and slide, and then between perfect crystals as the clean one was. The guests are an ordered array, and not a random one. The dilute guest had no moment over 0.1 μB, so no cell has spin.", "tests": "On 15 ordered grain boundaries in 11 conductors, 25 Å of each crystal in the slab changed the resistance by at most 0.5%. Relaxing a region about 10 Å thicker around each of those boundaries changed its resistance by at most 2%. As a second code, SIESTA with TBtrans repeated 200 of our smaller ordered boundaries in PBEsol, on the same structures and by the same formula. Of those, 95 had a guest, and 183 were drawn at random. It gave no result on 2 more. Our DFT code's whole resistance differed from SIESTA's by a median 1.3%, and by at most 20%. In seven null tests, in which the guest was the host's own atom in a shaken supercell, the resistance came within 1.5% of the clean boundary's, and our margin for a real change is twice that. Without the refined run, what the guests add in the main method moved by a median 0.2% of the clean boundary's resistance, and by at most 3%, in 51 cells of 19 cases. A null test at copper's coherent twin was then 3.6% off, so without that run the margin is 7% at a boundary that reflects under a tenth.", "lab_check": "We found no usable measurement of what a known amount of an impurity adds to a boundary's resistance. On elemental metals' clean boundaries this method missed its lab check, as in earlier studies, since real polycrystals resisted up to several times as much.", "the_dilute_site": {"about": "In r²SCAN, PBEsol and RPBE, on r²SCAN's structures, scaled to each method's lattice, at a fixed length and at 0 K. A negative energy favours the boundary over the guest's lowest site in the bulk. In 20 tests, twice the area moved such an energy by about 0.04 eV on average (3 to 6% of the mean size), and by 0.2 eV at most. The lab check above isn't of these energies.", "sort": "in place of Mo", "distance_from_the_boundary's_plane_A": 3.78, "segregation_energy_eV": {"r²SCAN": 0.01, "PBEsol": 0.01, "RPBE": 0.01}}, "by_coverage": [{"guests_per_nm2": 1.07, "guests'_spacing_along_their_rows_and_between_those_A": [10.3, 9.0], "doubts": ["Some of these results are doubtful; see the notes after them."], "results": {"r²SCAN": {"specific_resistance_fOhm_m2": 0.921, "conductance_per_fOhm_m2": 0.5706, "perfect_crystal's_ballistic_conductance_per_fOhm_m2": 1.2, "percent_of_channels_reflected": 52.6, "program's_estimate_of_the_k_sum's_error_in_the_conductance_percent": 0.8}, "PBEsol": {"specific_resistance_fOhm_m2": 0.892, "conductance_per_fOhm_m2": 0.5903, "perfect_crystal's_ballistic_conductance_per_fOhm_m2": 1.25, "percent_of_channels_reflected": 52.7, "program's_estimate_of_the_k_sum's_error_in_the_conductance_percent": 0.9}, "LAK": {"specific_resistance_fOhm_m2": 0.965, "conductance_per_fOhm_m2": 0.5467, "perfect_crystal's_ballistic_conductance_per_fOhm_m2": 1.16, "percent_of_channels_reflected": 52.8, "program's_estimate_of_the_k_sum's_error_in_the_conductance_percent": 0.8}}, "clean_boundary's_specific_resistance_fOhm_m2": {"r²SCAN": 0.914, "PBEsol": 0.885, "LAK": 0.957}, "added_resistance_fOhm_m2": {"r²SCAN": 0.007, "PBEsol": 0.007, "LAK": 0.008}, "added_as_percent_of_the_clean": {"r²SCAN": 1, "PBEsol": 1, "LAK": 1}, "agreement": "The change is within our margin of 3% in every method.", "in_r²SCAN": {"guest's_neighbours_within_1.25_times_its_shortest_bonds_A": {"Mo": [2.72, 2.72, 2.73, 2.74, 2.74, 2.74, 2.75, 2.85, 3.09, 3.09, 3.15, 3.16, 3.16, 3.16]}, "widening_over_the_clean_boundary_A": 0.0, "grains'_slide_from_the_start_A": 0.01, "largest_change_in_a_distance_under_3.5_A_from_the_start_A": 0.01, "guest's_Bader_charge_e": -0.17}, "notes_on_the_results": {"doubts": ["In r²SCAN and PBEsol and LAK this cell or the clean one lacks the second, refined self-consistent run, so their difference is less sure.", "In the transmission's longer slab r²SCAN leaves a force of 0.12 eV/Å on a relaxed atom."]}}, {"guests_per_nm2": 4.3, "guests'_spacing_along_their_rows_and_between_those_A": [4.5, 5.2], "doubts": ["Some of these results are doubtful; see the notes after them."], "results": {"r²SCAN": {"specific_resistance_fOhm_m2": 0.932, "conductance_per_fOhm_m2": 0.5673, "perfect_crystal's_ballistic_conductance_per_fOhm_m2": 1.2, "percent_of_channels_reflected": 52.8, "program's_estimate_of_the_k_sum's_error_in_the_conductance_percent": 0.7}, "PBEsol": {"specific_resistance_fOhm_m2": 0.901, "conductance_per_fOhm_m2": 0.5868, "perfect_crystal's_ballistic_conductance_per_fOhm_m2": 1.25, "percent_of_channels_reflected": 52.9, "program's_estimate_of_the_k_sum's_error_in_the_conductance_percent": 0.7}, "LAK": {"specific_resistance_fOhm_m2": 0.979, "conductance_per_fOhm_m2": 0.5423, "perfect_crystal's_ballistic_conductance_per_fOhm_m2": 1.16, "percent_of_channels_reflected": 53.1, "program's_estimate_of_the_k_sum's_error_in_the_conductance_percent": 0.8}}, "clean_boundary's_specific_resistance_fOhm_m2": {"r²SCAN": 0.914, "PBEsol": 0.885, "LAK": 0.957}, "added_resistance_fOhm_m2": {"r²SCAN": 0.017, "PBEsol": 0.016, "LAK": 0.022}, "added_as_percent_of_the_clean": {"r²SCAN": 2, "PBEsol": 2, "LAK": 2}, "agreement": "The change is within our margin of 3% in every method.", "in_r²SCAN": {"guest's_neighbours_within_1.25_times_its_shortest_bonds_A": {"Mo": [2.71, 2.72, 2.73, 2.74, 2.74, 2.74, 2.75, 2.85, 3.09, 3.09, 3.15, 3.16, 3.16, 3.16]}, "widening_over_the_clean_boundary_A": 0.0, "grains'_slide_from_the_start_A": 0.04, "largest_change_in_a_distance_under_3.5_A_from_the_start_A": 0.05, "guest's_Bader_charge_e": -0.18}, "notes_on_the_results": {"doubts": ["In r²SCAN and PBEsol and LAK this cell or the clean one lacks the second, refined self-consistent run, so their difference is less sure.", "In the transmission's longer slab r²SCAN leaves a force of 0.13 eV/Å on a relaxed atom."]}}], "the_boundary": {"about": "In r²SCAN, for the clean boundary in the periodic bicrystal. A bond joins atoms within 3.8 Å. An atom is disturbed if its neighbours lie, as a root mean square, over a tenth of the shortest bond from their places in either grain.", "lattice_constants_A": [3.151, 3.151, 3.151], "energy_J_m2": 1.934, "excess_volume_A3_per_A2": 0.22, "repeat's_area_A2": 23.3, "the_boundary's_plane_is": "a glide plane", "disturbed_atoms_per_nm2": 25.8, "net_bonds_missing_per_nm2": 0.0, "shortest_distances_A": {"bicrystal": {"Mo–Mo": 2.53}, "bulk": {"Mo–Mo": 2.73}}}, "structure_at_4.3_guests_per_nm2": {"guest's_place_among_the_atoms_between_counted_from_0": 8, "repeat_in_the_plane_A": [[4.4559, 0.0, 0.0], [0.0, 5.225, 0.0]], "lower_crystal": {"fills_the_heights_below_A": 3.471, "vectors_A": [[-4.4559, 0.0, 0.0], [0.0, -5.225, 0.0], [2.2279, -1.425, 0.6717]], "atoms_A": [["Mo", 2.23, 3.93, 6.494]]}, "atoms_between_A": [["Mo", 2.23, 4.4, 3.808], ["Mo", 0.002, 2.984, 4.491], ["Mo", 2.23, 1.557, 5.149], ["Mo", 0.002, 0.136, 5.816], ["Mo", 2.23, 3.933, 6.498], ["Mo", 0.002, 2.513, 7.163], ["Mo", 2.23, 1.081, 7.842], ["Mo", 0.002, 4.884, 8.496], ["W", 2.229, 3.456, 9.203], ["Mo", 0.001, 2.041, 9.84], ["Mo", 2.229, 0.608, 10.54], ["Mo", 0.001, 4.395, 11.131], ["Mo", 2.229, 2.944, 12.007], ["Mo", 0.001, 1.522, 12.342], ["Mo", -0.001, 4.11, 13.647], ["Mo", 2.227, 0.294, 13.939], ["Mo", -0.002, 1.741, 14.866], ["Mo", 2.226, 3.178, 15.438], ["Mo", -0.002, 4.618, 16.143], ["Mo", 2.226, 0.802, 16.779], ["Mo", -0.002, 2.234, 17.483], ["Mo", 2.226, 3.654, 18.135], ["Mo", -0.002, 5.086, 18.818], ["Mo", 2.226, 1.283, 19.479], ["Mo", -0.002, 2.709, 20.161], ["Mo", 2.225, 4.13, 20.828], ["Mo", -0.003, 0.333, 21.487], ["Mo", 2.225, 1.748, 22.169]], "upper_crystal": {"fills_the_heights_above_A": 22.507, "vectors_A": [[4.4559, 0.0, 0.0], [0.0, 5.225, 0.0], [-2.2279, 1.425, 0.6717]], "atoms_A": [["Mo", 2.225, 1.278, 19.484]]}}, "notes_on_the_results": {"doubts": ["In r²SCAN the guest hardly binds to this boundary, if at all, so it wouldn't gather there. Its site lies 3.8 Å from the plane, inside a grain."]}, "run_times": ["r²SCAN relaxation between two leads, in our DFT code, 2 runs (48 atoms): 47 to 258 s each on 16 vCPUs (AMD EPYC, Intel Xeon).", "r²SCAN relaxation of a bicrystal and its third vector, in our DFT code, 2 runs (152 atoms): 144 to 630 s each on 32 vCPUs (AMD EPYC 9755, Intel Xeon).", "r²SCAN relaxation between two leads, in our DFT code (192 atoms): 602 s on 32 vCPUs (Intel Xeon).", "r²SCAN transmission in our DFT code (288 atoms): 641 s on one H100.", "PBEsol transmission in our DFT code (288 atoms): 588 s on one H100.", "LAK transmission in our DFT code, in which at least one calculation stopped for want of memory (288 atoms): 1,080 s on 32 vCPUs (Intel Xeon).", "LAK transmission in our DFT code (288 atoms): 848 s on one H100.", "r²SCAN transmission in our DFT code, 2 runs (72 atoms): 1,141 to 3,302 s each on 16 vCPUs (Intel Xeon, Intel Xeon 6975P-C).", "PBEsol transmission in our DFT code, 2 runs (72 atoms): 1,001 to 2,403 s each on 16 vCPUs (Intel Xeon, Intel Xeon 6975P-C).", "LAK transmission in our DFT code, 2 runs (72 atoms): 717 to 8,440 s each on 16 vCPUs (AMD EPYC, Intel Xeon).", "r²SCAN relaxation of a bicrystal and its third vector, in our DFT code, 2 runs (38 atoms): 36 to 110 s each on 16 vCPUs (AMD EPYC, Intel Xeon 6975P-C)."]}